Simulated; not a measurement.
{"formula": "Ho2AlSi2", "space_group": "Immm", "property": "relaxed structure and formation energy", "method": {"name": "r²SCAN", "program": "our DFT code", "known_error": "On compounds of trivalent lanthanides with 4f in the core in our tests, it missed measured volumes by 1.5% and five formation enthalpies by 0.1 eV per atom on average. Its competing phases and elements may have used one too. Put on one zero, their energies agreed within 0.13 meV per atom in nine of ten, but about one magnetic run in fifty ended in another state."}, "notes": ["A learned potential took the relaxation's first steps, and DFT finished it. No distortion of lower symmetry was looked for, except any that an order of spins or orbitals brings, so the crystal may be unstable against one.", "The hull is built from a list of measured and predicted phases of these elements, in the same method. Most of those were relaxed by a learned potential and then loosely by DFT, which in a few left the potential's cell as it was.", "The states at the Fermi level are averaged over about 0.1 eV.", "The formation energy is relative to hcp Ho (taken without spin, though weak 5d moments would lower it by about 20 meV per atom), fcc Al and diamond Si.", "Our list of phases has no other structure of this formula, so none was compared.", "Ho is calculated as trivalent, with its 4f electrons held in the core, so their moment and levels are left out. Its PAW file is pslibrary's, regenerated with an added f projector that was set by agreement with VASP.", "Holding 4f in the core leaves false steps in formation energy from one lanthanide to the next. The energy above the hull mostly cancels these steps. A frozen 4f shell overstates the lanthanides' contraction. In our r²SCAN tests against measured cells, insulators' volumes were typically 2% too large with Pr or Nd and 1 to 2% too small with Dy to Tm, against 0.5% too large with Y, La or Lu."], "structure": {"cell": {"a": 4.053, "b": 5.665, "c": 8.663}, "sites": [["Ho", "4i", 0, 0, 0.2894], ["Al", "2b", 0, 0.5, 0.5], ["Si", "4g", 0, 0.2898, 0]], "relaxed_in": "r²SCAN", "before_relaxation": {"source": "a measured one from the Crystallography Open Database", "space_group": "Immm", "cell": {"a": 4.022, "b": 5.732, "c": 8.578}, "sites": [["Ho", "4i", 0, 0, 0.2877], ["Al", "2b", 0, 0.5, 0.5], ["Si", "4g", 0, 0.2896, 0]]}}, "values": {"formation_energy_eV_per_atom": -0.783, "energy_above_hull_meV_per_atom": 0, "band_gap_eV": 0.0, "states_at_fermi_level_per_eV_per_atom": 0.44, "unenhanced_sommerfeld_coefficient_mJ_per_K2_per_mol_of_atoms": 1.05, "density_g_per_cm3": 6.9, "volume_Å3_per_atom": 19.89, "magnetic_order_without_4f_moments": "none", "dimensions_of_bonding": 3, "is_polar": false, "nearest_neighbours_Å": {"Si–Si": 2.38, "Al–Si": 2.61, "Ho–Si": 2.98}, "neighbours": {"Ho": "6 Si (4 at 2.98 and 2 at 3.00 Å), 4 Al (2 at 3.22 and 2 at 3.37 Å) and 5 Ho (4 at 3.55 and 1 at 3.65 Å)", "Al": "4 Si at 2.61 Å and 8 Ho (4 at 3.22 and 4 at 3.37 Å)", "Si": "1 Si at 2.38 Å, 2 Al at 2.61 Å and 6 Ho (4 at 2.98 and 2 at 3.00 Å)"}, "lowest_mixture_of_other_formulas": [{"formula": "Ho3AlSi3", "space_group": "Cmcm", "share_of_atoms": 0.7, "formation_energy_eV_per_atom": -0.82, "structure_is_by_analogy": true}, {"formula": "HoAlSi", "space_group": "Cmcm", "share_of_atoms": 0.3, "formation_energy_eV_per_atom": -0.675, "structure_is_from": "the Materials Project"}], "energy_above_that_mixture_meV_per_atom": -7}, "measured": ["Measured at an unlisted temperature: a = 4.022 Å, b = 5.732 Å and c = 8.578 Å (Kranenberg and Mewis, Zeitschrift für anorganische und allgemeine Chemie 626, 1448, 2000; COD 1526748). The relaxed volume is 0.6% larger. In the measured cell, the relaxed fractional coordinates put every atom within 0.02 Å of its measured place.", "Measured: volume 19.78 Å³/atom (diffraction)."], "notes_on_the_results": {"notes": ["The relaxed crystal is itself among the listed phases, one from the Materials Project, and the Materials Project or the COD lists a sample in its space group.", "No lower state came from starting with parallel spins."]}, "run_times": {"relaxation_and_ground_state": ["Our DFT code, r²SCAN single point, 5 runs (5 atoms): from 6 s (320 k-points, light settings) to 10 s (864 k-points) on 4 vCPUs (AMD EPYC), summing to 41 s.", "Our DFT code, r²SCAN relaxation, 2 runs (5 atoms): 7 s (576 k-points, 5 steps) and 7 s (864 k-points, 4 steps) on 16 vCPUs (AMD EPYC).", "Our DFT code, r²SCAN single point with band energies (5 atoms, 576 k-points, bands at 331 k-points): 15 s on 4 vCPUs (AMD EPYC).", "Together these used 7.5 vCPU-minutes."]}}